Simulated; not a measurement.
{"formula": "Ba2YInTe5", "space_group": "Cmc2_1", "property": "relaxed structure and ground state", "method": {"name": "B3LYP", "program": "dft", "in_general": "The crystal is relaxed with density functional theory in a plane-wave PAW code, using B3LYP, a hybrid functional that was fitted to molecules, with a fifth of exact exchange, with spin. DFT starts from a learned potential's guess (PET-MAD or PET-OMat) where that lies near the starting structure, and from the starting structure too where the guess goes far. A few collinear magnetic orders are tried wherever a moment survives, and the relaxation keeps the starting symmetry unless such an order lowers it. All this is at 0 K, for perfectly ordered crystals, without zero-point energy, spin–orbit coupling, a Hubbard U or long-range dispersion forces. Here r²SCAN relaxes each crystal first and searches its magnetic orders. B3LYP then relaxes it again on a coarser k-mesh, and its energy is corrected to the usual mesh by the change that r²SCAN shows between the two. In HSE06, where we tested it, that leaves an error of about 2 meV per atom in an insulator, and up to 20 in a metal. Where both functionals give a crystal no moments and a gap of over 0.15 eV, and r²SCAN shows that the coarser mesh displaces its structure, that is corrected in the same way.", "caveats": ["Spin–orbit coupling, which is left out, may narrow this gap. In our tests on 257 tellurides, pooled over methods from PBE and r²SCAN to hybrids and G₀W₀, it took 0.2 eV off the gap in the median, and up to 0.6."]}, "structure": {"cell": {"a": 4.623, "b": 20.949, "c": 14.685}, "sites": [["Ba", "4a", 0, 0.1197, 0], ["Ba", "4a", 0, 0.1307, 0.3615], ["Y", "4a", 0, 0.2087, 0.6566], ["In", "4a", 0, 0.4415, 0.2468], ["Te", "4a", 0, 0.0515, 0.6328], ["Te", "4a", 0, 0.2908, 0.0158], ["Te", "4a", 0, 0.31, 0.3061], ["Te", "4a", 0, 0.3525, 0.6772], ["Te", "4a", 0, 0.4972, 0.9128]], "relaxed_in": "B3LYP", "starting_structure": "a measured one from the Crystallography Open Database", "before_relaxation": {"space_group": "Cmc2_1", "cell": {"a": 4.514, "b": 20.087, "c": 14.093}, "sites": [["Ba", "4a", 0, 0.119, 0], ["Ba", "4a", 0, 0.1306, 0.3666], ["Y", "4a", 0, 0.2092, 0.6642], ["In", "4a", 0, 0.4444, 0.2483], ["Te", "4a", 0, 0.0492, 0.6314], ["Te", "4a", 0, 0.292, 0.0205], ["Te", "4a", 0, 0.31, 0.3173], ["Te", "4a", 0, 0.3569, 0.6813], ["Te", "4a", 0, 0.4957, 0.9205]]}}, "values": {"volume_Å3_per_atom": 39.51, "density_g_per_cm3": 5.21, "formation_energy_eV_per_atom": -1.581, "band_gap_eV": 1.83, "least_direct_gap_eV": 1.83, "magnetic_order": "none"}, "measured": ["Measured at 153 K: a = 4.514 Å, b = 20.087 Å and c = 14.093 Å (Yin et al., Inorganic Chemistry, 2012; COD 4330894). The relaxed volume is 11.3% larger. In the measured cell, the relaxed fractional coordinates put every atom within 0.10 Å of its measured place."], "notes_on_the_results": {"notes": ["Relaxed Ba₂YInTe₅: space group Cmc2_1, 18 atoms in the primitive cell, 39.51 Å³ per atom, 5.21 g/cm³", "Neighbours: Ba1 has 8 Te at 3.53 to 4.08 Å. Ba2 has 8 Te (7 at 3.58 to 3.84 and 1 at 4.32 Å) [1 more Te at 5.08 Å]. Y has 6 Te at 3.03 to 3.31 Å [YTe₆ octahedron, angles 85 to 96°]. In has 4 Te (1 at 2.75, 2 at 2.86 and 1 at 2.89 Å) [InTe₄, with angles of 100, 103, 108 and 120°]. Te1 has 2 In at 2.86 Å (108° apart), 1 Y at 3.31 Å and 2 Ba at 4.08 and 4.32 Å. Te2 has 2 Y at 3.10 Å (96° apart) and 3 Ba (1 at 3.59 and 2 at 3.63 Å). Te3 has 1 In at 2.89 Å, 2 Y at 3.21 Å and 3 Ba (1 at 3.84 and 2 at 3.95 Å). Te4 has 1 Y at 3.03 Å and 4 Ba (2 at 3.53 and 2 at 3.58 Å). Te5 has 1 In at 2.75 Å and 4 Ba (2 at 3.62 and 2 at 3.68 Å).", "Formation energy: −1.581 eV per atom, from bcc Ba (space group Im-3m), hcp Y (space group P6_3/mmc, antiferromagnetic in the lowest state that our search found in B3LYP, unlike the real metal), tetragonal In (space group I4/mmm) and trigonal Te (space group P3_121).", "Magnetism: no moments.", "r²SCAN had relaxed the crystal to 37.19 Å³ per atom.", "Band gap (B3LYP): 1.83 eV, direct, at Γ. Spin–orbit coupling, which is left out, may narrow this gap. In our tests on 257 tellurides, pooled over methods from PBE and r²SCAN to hybrids and G₀W₀, it took 0.2 eV off the gap in the median, and up to 0.6. On this structure r²SCAN's gap is 1.17 eV, and direct."]}, "run_times": {"this_calculation": ["r²SCAN single point, 2 runs (18 atoms): 16 s (10 k-points) and 35 s (20 k-points, spin-polarised) on 4 vCPUs (AMD EPYC).", "r²SCAN single point (18 atoms, 80 k-points): 23 s on 16 vCPUs (AMD EPYC).", "r²SCAN relaxation, 2 runs (18 atoms): 37 s (81 k-points, 3 steps) and 61 s (20 k-points, 8 steps) on 16 vCPUs (Intel Xeon).", "B3LYP relaxation (18 atoms, 10 k-points, 8 steps): 63 s on 32 vCPUs (AMD EPYC).", "r²SCAN single point with band energies (18 atoms, 20 k-points, bands at 26 k-points): 27 s on 16 vCPUs (Intel Xeon).", "r²SCAN single point with band energies (18 atoms, 20 k-points, bands at 4 k-points): 27 s on 4 vCPUs (AMD EPYC).", "B3LYP single point (18 atoms, 20 k-points): 44 s on 32 vCPUs (AMD EPYC).", "Together these used 1.7 vCPU-hours."]}}